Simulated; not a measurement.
{"formula": "CuIn2PSe2", "space_group": "I-4m2", "property": "band gap", "method": {"name": "HSE06, without phonons or spin–orbit coupling, but for the values that name the coupling", "program": "dft", "known_error": "In our tests on 80 compounds of Cu or Ag, HSE06 missed the measured gap by 0.35 eV on average, and was usually too narrow."}, "notes": ["The change that spin–orbit coupling makes to the gap is from HSE06 made self-consistent with it."], "structure": {"cell": {"a": 4.13, "c": 17.339}, "sites": [["Cu", "2a", 0, 0, 0], ["In", "4e", 0, 0, 0.3353], ["P", "2c", 0, 0.5, 0.25], ["Se", "4f", 0, 0.5, 0.5722]], "relaxed_in": "r²SCAN+rVV10", "starting_structure": "a calculated one, made by putting other elements into a structure from the Materials Project or the Crystallography Open Database and relaxing it with the learned potential PET-OMat"}, "values": {"band_gap_eV": 0.82, "gap_type": "direct", "valence_top_at": "Γ", "conduction_bottom_at": "Γ", "least_direct_gap_eV": 0.82, "band_gap_with_spin_orbit_eV": 0.76, "least_direct_gap_with_spin_orbit_eV": 0.76}, "ground_state": {"method": "r²SCAN+rVV10", "program": "dft", "energy_above_hull_meV_per_atom": 12, "band_gap_eV": 0.11, "magnetic_order": "none"}, "run_times": {"this_property": ["HSE06 single point, 2 runs (6 atoms, 147 k-points): 18 to 39 s each on 16 vCPUs (AMD EPYC).", "HSE06 single point with band energies (6 atoms, 147 k-points, bands at 3 k-points): 41 s on 16 vCPUs (AMD EPYC).", "r²SCAN+SOC single point with band energies (6 atoms, 72 k-points, with a search for the band edges): 21 s on 16 vCPUs (AMD EPYC).", "HSE06+SOC single point (6 atoms, 147 k-points): 5.3 min on 16 vCPUs (Intel Xeon).", "HSE06+SOC single point with band energies (6 atoms, 147 k-points, bands at 3 k-points): 3.9 min on 16 vCPUs (AMD EPYC).", "r²SCAN single point, 2 runs (6 atoms): 5 s (64 k-points) and 10 s (243 k-points) on 4 vCPUs.", "r²SCAN single point with band energies, 2 runs (6 atoms, 144 k-points): 10 s (bands at 3 k-points) and 12 s (bands at 87 k-points) on 4 vCPUs (AMD EPYC).", "Together these used 3.0 vCPU-hours."]}}